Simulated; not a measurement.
{"formula": "CsBeP", "space_group": "P4/nmm", "property": "band gap", "method": {"name": "HSE06, without phonons or spin–orbit coupling", "program": "dft", "known_error": "In our tests HSE06 closed several narrow gaps, of up to 0.3 eV, and an optical one of 0.75 eV. A zero can also be false where the real crystal has a lower symmetry."}, "caution": "The crystal's structure or ground state is in some doubt; see the notes after the results.", "structure": {"origin_choice": 2, "cell": {"a": 3.824, "c": 12.434}, "sites": [["Cs", "2c", 0.25, 0.25, 0.2602], ["Be", "2a", 0.75, 0.25, 0], ["P", "2c", 0.25, 0.25, 0.9022]], "relaxed_in": "r²SCAN+rVV10", "starting_structure": "a calculated one, made by putting other elements into a structure from the Materials Project or the Crystallography Open Database and relaxing it with the learned potential PET-OMat"}, "values": {"band_gap_eV": 0.0}, "ground_state": {"method": "r²SCAN+rVV10", "program": "dft", "energy_above_hull_meV_per_atom": 157, "band_gap_eV": 0.0, "magnetic_order": "none"}, "notes_on_the_results": {"notes": ["The remaining notes are on the crystal's structure and ground state.", "The crystal lies 157 meV per atom above another structure of this formula, one from OQMD in space group C2/m."]}, "run_times": {"this_property": ["HSE06 single point with band energies (6 atoms, 147 k-points, bands at 4 k-points): 15 s on 16 vCPUs (Intel Xeon)."]}}